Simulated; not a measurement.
{"formula": "Li4Al3Si3O12Cl", "space_group": "P-43n", "property": "elastic stiffness", "method": {"name": "r²SCAN, from the stresses under strains of about 1% with the atoms relaxed, at 0 K", "program": "dft", "known_error": "In our tests of r²SCAN on semiconductors and insulators without moments, the bulk modulus was typically 6% from the measured one (167 crystals), and the shear modulus 4%, mostly too high (57)."}, "notes": ["The constants are the independent ones, in Voigt's notation.", "The first three moduli are a polycrystal's, as Hill's means of Reuss's and Voigt's bounds, and they give the sound speeds and the Debye temperature. The hydrostatic bulk modulus is a single crystal's, in the limit of zero pressure. The minimum conductivity is Cahill's estimate of what vibrations alone would carry in the same solid fully disordered, at high temperature, and isn't the crystal's.", "An elastically stable crystal can still have unstable vibrations.", "The remaining notes are on the crystal's structure and ground state.", "The gap in r²SCAN is typically 20 to 30% too narrow, by our tests."], "values": {"bulk_modulus_GPa": 58.5, "shear_modulus_GPa": 36.5, "young_modulus_GPa": 90.6, "poisson_ratio": 0.24, "elastically_stable": true, "elastic_constants_GPa": {"C11": 92.7, "C12": 41.4, "C44": 46.2}, "density_g_per_cm3": 2.33, "hydrostatic_bulk_modulus_GPa": 58.5, "bulk_modulus_bounds_GPa": [58.5, 58.5], "shear_modulus_bounds_GPa": [35.0, 38.0], "universal_anisotropy_index": 0.42, "bulk_over_shear_modulus": 1.6, "young_moduli_along_x_y_z_GPa": [67.1, 67.1, 67.1], "linear_compressibilities_along_x_y_z_per_TPa": [5.7, 5.7, 5.7], "longitudinal_sound_speed_km_per_s": 6.77, "transverse_sound_speed_km_per_s": 3.95, "mean_sound_speed_km_per_s": 4.38, "debye_temperature_K": 555, "minimum_lattice_thermal_conductivity_W_per_m_K": 1.5}, "structure": {"cell": {"a": 8.425}, "sites": [["Li", "8e", 0.1743, 0.1743, 0.1743], ["Al", "6c", 0.25, 0.5, 0], ["Si", "6d", 0.25, 0, 0.5], ["O", "24i", 0.0927, 0.3683, 0.6433], ["Cl", "2a", 0, 0, 0]], "relaxed_in": "r²SCAN", "starting_structure": "a calculated one from the Materials Project"}, "ground_state": {"method": "r²SCAN", "program": "dft", "energy_above_hull_meV_per_atom": 5, "magnetic_order": "none"}, "run_times": {"this_property": ["r²SCAN relaxation in a fixed cell for the elastic constants, 3 runs (46 atoms, 32 k-points): from 13 s (1 step) to 29 s (5 steps) on 16 vCPUs (AMD EPYC), summing to 68 s."]}}